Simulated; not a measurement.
{"material": "amorphous Si₆₃Sr₃₇ oxide", "family": "silicate glasses and oxynitrides", "design": {"base": "Si", "second": "Sr", "second_percent": 37, "third": null, "third_percent": 0, "fourth": null, "fourth_percent": 0, "nitrogen": 0}, "nominal_atomic_percent": {"O": 61.98, "Si": 23.95, "Sr": 14.07}, "method": "One cell of this glass, which learned potentials quenched from the melt and DFT then relaxed. One cell's values scatter about the glass's. Springs kept the hot anions from pairing. So fast a quench leaves more disorder than a real glass has, and the composition may really crystallise or unmix. VASP then calculated the cells in r²SCAN+rVV10 at one k-point, without spin. A cell counts as relaxed if no force is over 0.15 eV/Å. A learned potential proposes how the ions follow a strain or a field, and directions in which it slides are pinned. That can leave one cell's modulus a fifth too high. The moduli are Voigt's averages, an upper bound. Neighbours are counted within 1.32 times the cation's usual distance to its three nearest anions, and their means are over the cations. The mean bond length averages each kind of bond's median. The formation energy is from the elements' crystals and molecules, whose runs had their own cutoff and k-meshes, with no correction. The electrons' responses are plain r²SCAN's. The spectrum is of independent electrons on a finer mesh, with the empty bands raised by HSE06's shift. Tauc's line is fitted where α is 30,000 to 200,000 per cm, and no gap is given where it ends well below the cells' lowest transitions. The index is at 633 nm, from ε∞ in a finite field, with that spectrum's dispersion.", "check_against_measurements": {"summary": "Against measurements on dense films and bulk glasses of oxides and oxynitrides, this method's mean error, and its root-mean-square error in a change, were: density 1% low and 5% (45 cases); Young's modulus 18% low and 21% (29 cases); index 1% high and 3% (34 cases); dielectric constant κ 3% low and 37% (76 cases); Tauc gap 13% low and 23% (31 cases, and 1 with no value). Over amorphous materials of all sorts, they were 1% high and 2% for 50 bond lengths, and 1% high and 13% for 53 coordination numbers. No formation energy or thermal conductivity was compared.", "properties": {"density": {"bar": "met", "least_change_taken_as_resolved": "12%"}, "Young's modulus": {"bar": "missed, with an error in a change of 21% (23% among films), against a bar of 11% and 64% for predicting no change", "least_change_taken_as_resolved": "26%"}, "refractive index": {"bar": "missed, with an error in a change of 4.1% among films, against a bar of 3.5% and 19% for predicting no change", "least_change_taken_as_resolved": "7%"}, "dielectric constant κ": {"bar": "missed, with an error in a change of 37% (45% among films), against a bar of 15% and 90% for predicting no change", "least_change_taken_as_resolved": "57%"}, "Tauc gap": {"bar": "missed, with an error in a change of 23%, against a bar of 9% and 39% for predicting no change", "least_change_taken_as_resolved": "26%"}, "mean bond length": {"bar": "missed, with an error in a change of 2.7% among films, against a bar of 2% and 22% for predicting no change", "least_change_taken_as_resolved": "4%"}, "mean coordination number": {"bar": "missed, with an error in a change of 13% (15% among films), against a bar of 10% and 69% for predicting no change", "least_change_taken_as_resolved": "17%"}}}, "atoms_in_the_cell": {"O": 62, "Si": 24, "Sr": 14}, "density_g_per_cm3": 3.376, "youngs_modulus_gpa": 67.89, "mean_coordination": 5.158, "mean_bond_length_angstrom": 2.131, "formation_energy_ev_per_atom": -3.144, "bulk_modulus_gpa": 57.003, "shear_modulus_gpa": 26.081, "failures": [], "structure_from_the_learned_potential": {"cubic_cell_side_angstrom": 11.3, "positions_angstrom": {"O": [[10.622, 6.281, 1.715], [1.637, 10.027, 4.039], [3.763, 2.331, 7.12], [1.311, 3.852, 0.637], [0.128, 3.439, 5.698], [2.824, 0.89, 0.241], [10.403, 3.143, 1.721], [2.202, 0.999, 8.966], [7.698, 4.028, 10.299], [5.625, 4.133, 3.607], [8.428, 5.03, 1.252], [3.786, 8.201, 8.18], [8.24, 7.129, 2.723], [7.399, 10.752, 10.799], [0.517, 8.446, 2.29], [10.419, 3.941, 10.495], [2.597, 9.924, 1.584], [0.631, 0.838, 5.094], [10.39, 10.516, 3.437], [10.087, 1.972, 3.902], [5.553, 10.98, 1.515], [1.651, 8.537, 6.613], [0.383, 10.568, 9.918], [8.525, 9.467, 8.807], [6.016, 1.632, 3.135], [6.327, 10.999, 8.303], [1.378, 7.195, 0.175], [4.537, 5.809, 7.247], [3.593, 0.816, 2.761], [4.102, 5.95, 4.492], [6.269, 3.433, 1.151], [9.603, 1.572, 6.419], [7.245, 9.013, 1.466], [6.981, 4.642, 7.206], [3.016, 3.591, 4.24], [5.153, 10.782, 4.317], [5.355, 9.095, 10.946], [8.052, 3.223, 3.115], [4.533, 2.017, 9.583], [6.076, 6.875, 8.663], [3.616, 5.007, 2.048], [1.101, 6.38, 5.027], [11.125, 1.484, 8.477], [6.895, 7.074, 6.132], [8.524, 0.905, 8.826], [1.083, 6.233, 7.703], [9.199, 3.342, 8.281], [6.211, 5.954, 0.199], [3.559, 10.433, 6.983], [5.595, 7.797, 3.229], [8.754, 1.096, 1.652], [3.662, 6.157, 9.873], [1.048, 0.611, 2.359], [7.714, 9.191, 4.147], [2.443, 3.618, 9.015], [4.135, 8.332, 5.531], [10.507, 7.611, 6.491], [9.303, 5.9, 9.128], [3.041, 7.904, 3.128], [10.201, 8.306, 0.072], [9.673, 5.334, 3.857], [0.158, 1.588, 11.015]], "Si": [[3.215, 8.904, 6.794], [9.143, 4.385, 9.582], [4.411, 6.74, 8.627], [3.227, 2.288, 8.646], [1.952, 9.035, 2.781], [6.339, 9.995, 0.521], [6.241, 6.052, 7.15], [7.679, 10.78, 9.142], [4.052, 4.599, 3.534], [4.267, 7.499, 4.151], [0.726, 0.794, 9.658], [5.162, 0.29, 2.965], [7.084, 4.662, 0.41], [9.256, 2.267, 2.545], [2.515, 0.282, 1.641], [0.764, 7.122, 6.399], [0.463, 11.195, 3.744], [6.499, 3.095, 2.757], [7.148, 8.319, 2.968], [0.036, 7.554, 0.936], [9.19, 5.836, 2.431], [11.255, 3.093, 0.335], [10.777, 2.04, 5.346], [9.641, 1.78, 8.03]], "Sr": [[4.075, 10.709, 9.495], [3.646, 3.226, 0.282], [9.997, 8.331, 4.263], [9.266, 5.28, 6.313], [3.223, 0.883, 5.323], [4.046, 7.101, 0.737], [7.747, 7.542, 10.365], [10.131, 10.738, 0.838], [6.361, 2.511, 8.166], [0.804, 4.619, 3.283], [1.25, 5.412, 9.898], [6.382, 9.567, 6.114], [10.803, 8.577, 8.868], [2.453, 4.483, 6.495]]}}, "structure_relaxed_by_dft": {"cubic_cell_side_angstrom": 11.247, "positions_angstrom": {"O": [[10.58, 6.253, 1.68], [1.627, 10.001, 4.025], [3.796, 2.329, 7.064], [1.323, 3.845, 0.626], [0.108, 3.451, 5.722], [2.798, 0.927, 0.212], [10.359, 3.141, 1.712], [2.208, 0.994, 8.889], [7.652, 3.983, 10.25], [5.607, 4.111, 3.631], [8.39, 5.0, 1.241], [3.724, 8.135, 8.182], [8.201, 7.087, 2.723], [7.406, 10.673, 10.744], [0.506, 8.434, 2.259], [10.371, 3.937, 10.442], [2.595, 9.91, 1.572], [0.637, 0.842, 5.106], [10.328, 10.491, 3.415], [10.091, 1.966, 3.874], [5.548, 10.991, 1.475], [1.609, 8.53, 6.604], [0.423, 10.502, 9.889], [8.489, 9.412, 8.715], [6.015, 1.605, 3.224], [6.283, 10.952, 8.265], [1.369, 7.21, 0.134], [4.488, 5.748, 7.224], [3.599, 0.853, 2.734], [4.059, 5.908, 4.501], [6.247, 3.381, 1.179], [9.542, 1.55, 6.38], [7.213, 8.985, 1.497], [6.94, 4.589, 7.161], [2.989, 3.542, 4.21], [5.1, 10.651, 4.264], [5.343, 9.044, 10.906], [8.033, 3.216, 3.151], [4.537, 2.023, 9.528], [6.038, 6.839, 8.607], [3.614, 5.0, 2.046], [1.097, 6.398, 4.962], [11.082, 1.453, 8.425], [6.815, 7.01, 6.061], [8.486, 0.901, 8.789], [1.085, 6.197, 7.646], [9.162, 3.333, 8.229], [6.159, 5.903, 0.2], [3.556, 10.389, 6.985], [5.568, 7.742, 3.237], [8.687, 1.107, 1.643], [3.655, 6.064, 9.864], [1.052, 0.655, 2.359], [7.694, 9.148, 4.168], [2.42, 3.599, 8.942], [4.091, 8.276, 5.539], [10.434, 7.567, 6.459], [9.24, 5.886, 9.081], [3.023, 7.876, 3.115], [10.114, 8.28, 0.064], [9.662, 5.298, 3.835], [0.15, 1.582, 10.956]], "Si": [[3.181, 8.865, 6.797], [9.088, 4.366, 9.532], [4.372, 6.676, 8.606], [3.233, 2.281, 8.584], [1.944, 9.013, 2.762], [6.33, 9.956, 0.528], [6.185, 5.992, 7.102], [7.649, 10.723, 9.084], [4.033, 4.567, 3.532], [4.232, 7.456, 4.153], [0.748, 0.784, 9.613], [5.148, 0.283, 2.952], [7.042, 4.614, 0.415], [9.223, 2.264, 2.541], [2.511, 0.323, 1.623], [0.75, 7.102, 6.355], [0.451, 11.176, 3.732], [6.482, 3.063, 2.79], [7.115, 8.277, 2.99], [0.024, 7.539, 0.909], [9.157, 5.804, 2.417], [11.208, 3.087, 0.328], [10.733, 2.046, 5.338], [9.599, 1.773, 7.99]], "Sr": [[4.05, 10.667, 9.489], [3.663, 3.277, 0.234], [9.976, 8.302, 4.236], [9.222, 5.262, 6.274], [3.213, 0.861, 5.305], [4.029, 7.087, 0.742], [7.708, 7.509, 10.318], [10.067, 10.698, 0.822], [6.304, 2.443, 8.02], [0.816, 4.604, 3.235], [1.238, 5.393, 9.844], [6.35, 9.462, 6.117], [10.768, 8.542, 8.815], [2.428, 4.452, 6.449]]}}, "run_times": ["melt and quench on the learned potential PET-MAD-S 1.6 (with VASP's single points, to correct its pressure), 6 runs (100 atoms): 5,838 to 7,046 s each on 4 vCPUs (AMD EPYC).", "r²SCAN+rVV10 relaxation in VASP, 6 runs (100 atoms): 543 to 1,785 s each on 16 vCPUs (AMD EPYC, Intel Xeon).", "r²SCAN response to a field in VASP, 4 runs (100 atoms): 1,488 to 2,584 s each on 16 vCPUs (AMD EPYC).", "r²SCAN+rVV10 force constants in VASP, 4 runs (100 atoms): 424 to 772 s each on 16 vCPUs (AMD EPYC, Intel Xeon).", "r²SCAN+rVV10 elastic constants in VASP, 6 runs (100 atoms): 705 to 1,456 s each on 16 vCPUs (AMD EPYC, Intel Xeon).", "HSE06 levels in VASP, 4 runs (100 atoms): 185 to 322 s each on 16 vCPUs (AMD EPYC, Intel Xeon).", "r²SCAN optical spectrum in VASP, 4 runs (100 atoms): 550 to 1,134 s each on 16 vCPUs (AMD EPYC).", "r²SCAN response to a field in VASP (again, by damped steps, as the Born charges had missed their sum rule) (100 atoms): 1,092 s on 16 vCPUs (Intel Xeon)."]}